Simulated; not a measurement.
{"formula": "Ba3Y4O9", "space_group": "R32", "property": "vacancy", "of": {"defect": "Ba vacancy", "charge": 0}, "method": {"name": "r²SCAN supercell, relaxed in a fixed cell", "program": "dft", "known_error": "In 25 pure metals the vacancy's energy was 0.3 eV from the measured one on average and up to 1.1 eV off, and five vacancies other than O's in compounds with a gap were 0.2 to 1.1 eV too low; no alloy or metallic compound was checked, and of magnetic compounds only two oxides, whose O vacancies were 0.3 and 0.9 eV too high."}, "notes": ["Only the neutral defect was calculated, though in a crystal with a gap a charged one may cost less.", "An element's sites are numbered in the order in which the structure lists them.", "The remaining notes are on the crystal's structure and ground state.", "The gap in r²SCAN is typically 20 to 30% too narrow, by our tests."], "values": {"formation_energy_with_its_atom_put_in_its_element_eV": null, "element_as": null, "change_of_net_moment_muB": null}, "structure": {"cell": {"a": 6.096, "c": 25.438}, "sites": [["Ba", "3a", 0, 0, 0], ["Ba", "6c", 0, 0, 0.4169], ["Y", "6c", 0, 0, 0.1565], ["Y", "6c", 0, 0, 0.2819], ["O", "9d", 0.4357, 0, 0], ["O", "18f", 0.0138, 0.5694, 0.4437]], "relaxed_in": "r²SCAN", "starting_structure": "a calculated one from the Materials Project"}, "ground_state": {"method": "r²SCAN", "program": "dft", "energy_above_hull_meV_per_atom": 24, "magnetic_order": "none"}, "notes_on_the_results": {"notes": ["Its energy isn't settled. Of the 31 atoms over 5.2 Å away, it moves 6 by more than the 0.5 Å that is allowed. The largest such move is O's 0.89 Å, so the supercell may be too small for it, or the crystal unstable. The crystal itself has a lower form, into which the defect lets it relax. With the atom put back, the supercell of 64 atoms relaxes to 13 meV per atom under the crystal, or 0.81 eV in all. There O has moved furthest, by 0.86 Å, and to within 0.1 Å the space group is R3. In a supercell of 64 atoms that repeats every 11.0 Å, the calculation gave 8.16 eV for the vacancy on Ba2, against bcc Ba (space group Im-3m). That is after 0.20 eV was taken off, by an estimate, for electrons or holes that crowd the bands. The vacancy is set against the supercell relaxed without it, which lies 0.81 eV under the undistorted crystal. A lone vacancy's energy in this crystal may be very different, so nothing here counts as a value. A learned potential (PET-OMat) gave DFT its first guess. 12 further starting structures for DFT had a new bond between two of the vacancy's anions. Those gave no clearly lower form.", "The remaining notes are on the crystal's structure and ground state.", "The crystal's relaxation began in space group R3 with 16 atoms in the primitive cell, and ended within 0.03 Å of the higher symmetry of space group R32."]}, "run_times": {"this_property": ["The learned potential PET-OMat, relaxations of a supercell with a vacancy (63 atoms, 3 defect positions): 2.6 min on 16 vCPUs (AMD EPYC).", "r²SCAN relaxation in a fixed cell, 25 runs (9 k-points): from 24 s (63 atoms, 6 steps) to 2.0 min (63 atoms, 21 steps) on 16 vCPUs (AMD EPYC), summing to 24 min.", "r²SCAN single point, 43 runs: from 15 s (63 atoms, 9 k-points) to 79 s (63 atoms, 9 k-points, spin-polarised) on 16 vCPUs (AMD EPYC), summing to 28 min.", "r²SCAN single point, 2 runs (16 atoms): 10 s (36 k-points) and 18 s (108 k-points) on 4 vCPUs (AMD EPYC).", "Together these used 15 vCPU-hours.", "Its runs, timed or not, include those on the perfect crystal, but not any shared ones behind its element's energy."]}}